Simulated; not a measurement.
{"formula": "CaAu3Ge2", "space_group": "C2/m", "property": "Bader charges", "method": {"name": "r²SCAN, with Bader's analysis of the density", "program": "our DFT code", "known_error": "In our tests on over 100 crystals, our DFT code's and VASP's mean charges of an element differed by 0.01 e in the median, and by about 0.3 e at most, in perchlorates, where our DFT code's match a calculation with all the electrons."}, "notes": ["Sites are numbered by element in the order of the structure's list, and are given only where an element's atoms differ by 0.05 e or more.", "A Bader charge is not an oxidation state: in a salt it's usually smaller, and in an alloy it also counts how the atoms share the space.", "Our own script averages the atoms' charges, and gives any maximum of the density on a bond between two like atoms of a non-metal or metalloid to those atoms.", "Electrons between the atoms, as in an electride, count as an atom's unless the density has a maximum there.", "The values leave out spin–orbit coupling."], "structure": {"cell": {"a": 16.114, "b": 4.502, "c": 6.836, "beta": 108.94}, "sites": [["Ca", "4i", 0.1238, 0, 0.1871], ["Au", "4i", 0.0637, 0, 0.7102], ["Au", "4i", 0.3132, 0, 0.0443], ["Au", "4i", 0.3572, 0, 0.4849], ["Ge", "4i", 0.226, 0, 0.6683], ["Ge", "4i", 0.4907, 0, 0.1922]], "relaxed_in": "r²SCAN", "starting_structure": "a calculated one from the Alexandria database"}, "values": {"mean_charges_e": {"Ca": 1.44, "Au": -0.57, "Ge": 0.14}, "charges_of_unlike_sites_e": {"Au1": -0.52, "Au2": -0.54, "Au3": -0.66, "Ge1": 0.25, "Ge2": 0.04}, "mean_basin_volumes_Å3": {"Ca": 13.2, "Au": 22.7, "Ge": 18.0}}, "ground_state": {"method": "r²SCAN", "program": "our DFT code", "energy_above_hull_meV_per_atom": 59, "magnetic_order": "none"}, "notes_on_the_results": {"notes": ["The remaining notes are on the crystal's structure and ground state.", "Another structure of this formula, one from Alexandria in space group C2/m too but with its atoms arranged differently, lies 10 meV per atom below the crystal."]}, "run_times": {"this_property": ["Our DFT code, r²SCAN single point with Bader charges (12 atoms, 432 k-points): 15 s on 16 vCPUs (AMD EPYC)."]}}